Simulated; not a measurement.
{"formula": "LaAsTe", "space_group": "P4/nmm", "property": "orbital make-up of the electronic states", "method": {"name": "r²SCAN+rVV10, with Löwdin's projections of the states", "program": "our DFT code", "known_error": "In our tests on 61 crystals, our DFT code and VASP agreed within 0.05 eV on a centre and 1 point on a share nine times in ten, but another choice of orbitals often changes a share by 10 to 60% of itself, and typically moves a centre by 0.1 eV, or by 0.3 for an early metal's d and 0.7 for a metal's p."}, "notes": ["Our DFT code projects the states on free atoms' orbitals, made orthogonal by Löwdin's method, and our own script averages over energy, so counts and shares are approximate.", "A shell's centre is the mean energy of the middle 80% of its filled states, over all its element's atoms, and its marks are the means around their 10% and 90% points. Its count includes its share of the bonds, so a formally empty shell has one too.", "Energies are from the Fermi level, and states are counted down to −12 eV, or −17 for La 5d, As 4s, As 4p, Te 5s and Te 5p. A shell may have gaps between its marks, so its centre is a mean and needn't be a level. Weight in a distant band can pull a mark far out, and the centre too.", "Densities of states are of both spins, and are converged to about 5%, except beside narrow peaks and in dips. Those at the Fermi level are averaged over about 0.1 eV, so beside a steep edge they take in its tail.", "The rest of the states lies in shells that aren't named, such as most elements' outer s, or in no orbital, as between the atoms. Most metals' empty p shells aren't projected on, so their neighbours' counts and shares take in part of that weight.", "The d shell of La is wide enough to take in part of the neighbours' states, so its weight in the filled states and at the Fermi level can be too high.", "The f shell of La is empty in the free atom, so its count is mixed in from other states, and its weight in the filled states and at the Fermi level depends much on the projection.", "These states are calculated without spin–orbit coupling, which would split Te 5p."], "values": {"filled_shells": {"La 5d": {"electrons_per_atom": 2.1, "centre_eV": null, "lower_mark_eV": null, "upper_mark_eV": -0.8}, "La 4f": {"electrons_per_atom": 0.2, "centre_eV": -1.35, "lower_mark_eV": -4.9, "upper_mark_eV": -0.3}, "As 4s": {"electrons_per_atom": 1.7, "centre_eV": -10.04, "lower_mark_eV": -11.5, "upper_mark_eV": -7.0}, "As 4p": {"electrons_per_atom": 3.4, "centre_eV": -2.13, "lower_mark_eV": -5.5, "upper_mark_eV": -0.7}, "Te 5s": {"electrons_per_atom": 1.7, "centre_eV": -10.29, "lower_mark_eV": -11.1, "upper_mark_eV": -9.7}, "Te 5p": {"electrons_per_atom": 4.4, "centre_eV": -1.95, "lower_mark_eV": -3.5, "upper_mark_eV": -0.7}}, "states_at_the_fermi_level_per_eV_per_atom": 0.28, "mean_states_per_eV_per_atom_in_ranges_from_the_fermi_level": {"−1.5 to 0 eV": 0.94, "−0.3 to 0 eV": 0.33, "0 to 0.3 eV": 0.28, "0 to 1.5 eV": 0.19}, "shares_at_the_fermi_level_percent": {"As 4p": 43, "Te 5p": 37, "La 5d": 8, "La 4f": 5, "As 4s": 3, "Te 5s": 1, "the rest": 3}, "states_at_the_fermi_level_per_eV_per_atom_of_its_element": {"La 5d": 0.068, "La 4f": 0.043, "As 4s": 0.026, "As 4p": 0.36, "Te 5s": 0.006, "Te 5p": 0.31}}, "structure": {"origin_choice": 2, "cell": {"a": 4.244, "c": 9.403}, "sites": [["La", "2c", 0.25, 0.25, 0.2572], ["As", "2a", 0.75, 0.25, 0], ["Te", "2c", 0.25, 0.25, 0.6255]], "relaxed_in": "r²SCAN+rVV10", "starting_structure": "a calculated one from the Alexandria database"}, "ground_state": {"method": "r²SCAN+rVV10", "program": "our DFT code", "energy_above_hull_meV_per_atom": 89, "magnetic_order": "none"}, "notes_on_the_results": {"notes": ["Part of La 5d lies far down, among the s bands, which pull its lower mark down to −9.8 eV, and can pull its centre too, which comes out at −2.69 eV, so neither is given as a value.", "Within 1.5 eV of the Fermi level the density of states, per eV and atom and averaged over about 0.1 eV, is highest (1.77) at −1.20 eV. It stays above half of that from −1.98 to −0.88 eV, which reaches beyond those 1.5 eV. Within 1.5 eV of the Fermi level it is lowest (0.14) at +0.70 eV.", "The remaining notes are on the crystal's structure and ground state.", "The crystal lies 89 meV per atom above another structure of this formula, a measured one (COD 4321149) in space group Pnma."]}, "run_times": {"this_property": ["Our DFT code, r²SCAN+rVV10 single point with density of states (6 atoms, 324 k-points, 1,792-point k-mesh for the density of states): 17 s on 16 vCPUs (Intel Xeon)."]}}